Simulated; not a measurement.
{"formula": "LaRuZn2", "space_group": "Pnma", "property": "orbital make-up of the electronic states", "method": {"name": "r²SCAN, with Löwdin's projections of the states", "program": "our DFT code", "known_error": "In our tests on 61 crystals, our DFT code and VASP agreed within 0.05 eV on a centre and 1 point on a share nine times in ten, but another choice of orbitals often changes a share by 10 to 60% of itself, and typically moves a centre by 0.1 eV, or by 0.3 for an early metal's d and 0.7 for a metal's p."}, "notes": ["Our DFT code projects the states on free atoms' orbitals, made orthogonal by Löwdin's method, and our own script averages over energy, so counts and shares are approximate.", "A shell's centre is the mean energy of the middle 80% of its filled states, over all its element's atoms, and its marks are the means around their 10% and 90% points. Its count includes its share of the bonds, so a formally empty shell has one too.", "In our tests against measurement (in arXiv:1505.05245 and arXiv:2007.11150), r²SCAN put the d states of Zn and Cd 1.6 to 3.2 eV too high.", "Energies are from the Fermi level, and states are counted down to −12 eV, or −17 for La 5d and Zn 3d. A shell may have gaps between its marks, so its centre is a mean and needn't be a level. Weight in a distant band can pull a mark far out, and the centre too.", "Densities of states are of both spins, and are converged to about 5%, except beside narrow peaks and in dips. Those at the Fermi level are averaged over about 0.1 eV, so beside a steep edge they take in its tail.", "The rest of the states lies in shells that aren't named, such as most elements' outer s, or in no orbital, as between the atoms. Most metals' empty p shells aren't projected on, so their neighbours' counts and shares take in part of that weight.", "The d shell of La is wide enough to take in part of the neighbours' states, so its weight in the filled states and at the Fermi level can be too high.", "The f shell of La is empty in the free atom, so its count is mixed in from other states, and its weight in the filled states and at the Fermi level depends much on the projection."], "values": {"filled_shells": {"La 5d": {"electrons_per_atom": 2.6, "centre_eV": -2.37, "lower_mark_eV": -5.5, "upper_mark_eV": -0.5}, "La 4f": {"electrons_per_atom": 0.2, "centre_eV": -1.51, "lower_mark_eV": -3.8, "upper_mark_eV": -0.3}, "Ru 4d": {"electrons_per_atom": 7.8, "centre_eV": -1.8, "lower_mark_eV": -3.8, "upper_mark_eV": -0.7}, "Zn 3d": {"electrons_per_atom": 9.9, "centre_eV": -7.18, "lower_mark_eV": -7.5, "upper_mark_eV": -6.9}}, "states_at_the_fermi_level_per_eV_per_atom": 0.63, "mean_states_per_eV_per_atom_in_ranges_from_the_fermi_level": {"−1.5 to 0 eV": 0.84, "−0.3 to 0 eV": 0.58, "0 to 0.3 eV": 0.49, "0 to 1.5 eV": 0.51}, "shares_at_the_fermi_level_percent": {"Ru 4d": 35, "La 5d": 26, "La 4f": 4, "Zn 3d": 2, "the rest": 34}, "states_at_the_fermi_level_per_eV_per_atom_of_its_element": {"La 5d": 0.66, "La 4f": 0.1, "Ru 4d": 0.87, "Zn 3d": 0.019}}, "structure": {"cell": {"a": 7.643, "b": 7.174, "c": 5.705}, "sites": [["La", "4c", 0.0515, 0.25, 0.0798], ["Ru", "4c", 0.3617, 0.25, 0.8227], ["Zn", "8d", 0.1483, 0.0588, 0.5733]], "relaxed_in": "r²SCAN", "starting_structure": "a guess, made by putting other elements into another crystal's structure, and relaxing or resizing it with learned potentials"}, "ground_state": {"method": "r²SCAN", "program": "our DFT code", "energy_above_hull_meV_per_atom": 0, "magnetic_order": "none"}, "notes_on_the_results": {"notes": ["Within 1.5 eV of the Fermi level the density of states, per eV and atom and averaged over about 0.1 eV, is highest (1.55) at the lower end of that range. Within 1.5 eV of the Fermi level it is lowest (0.32) at +0.55 eV."]}, "run_times": {"this_property": ["Our DFT code, r²SCAN single point with density of states (16 atoms, 150 k-points, 972-point k-mesh for the density of states): 53 s on 16 vCPUs (AMD EPYC)."]}}